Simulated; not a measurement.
{"material": "amorphous Hf₈₂Sc₁₂Si₆ oxynitride with 30% N", "family": "amorphous high-κ oxides", "design": {"base": "Hf", "second": "Si", "second_percent": 6, "third": "Sc", "third_percent": 12, "fourth": null, "fourth_percent": 0, "nitrogen": 30}, "nominal_atomic_percent": {"Hf": 30.52, "N": 18.83, "O": 43.95, "Sc": 4.47, "Si": 2.23}, "method": "One cell of this glass, which learned potentials quenched from the melt and DFT then relaxed. One cell's values scatter about the glass's. Springs kept the hot anions from pairing. So fast a quench leaves more disorder than a real glass has, and the composition may really crystallise or unmix. VASP then calculated the cells in r²SCAN+rVV10 at one k-point, without spin. A cell counts as relaxed if no force is over 0.15 eV/Å. A learned potential proposes how the ions follow a strain or a field, and directions in which it slides are pinned. That can leave one cell's modulus a fifth too high. The moduli are Voigt's averages, an upper bound. Neighbours are counted within 1.32 times the cation's usual distance to its three nearest anions, and their means are over the cations. The mean bond length averages each kind of bond's median. The formation energy is from the elements' crystals and molecules, whose runs had their own cutoff and k-meshes, with no correction. The electrons' responses are plain r²SCAN's. The spectrum is of independent electrons on a finer mesh, with the empty bands raised by HSE06's shift. Tauc's line is fitted where α is 30,000 to 200,000 per cm, and no gap is given where it ends well below the cells' lowest transitions. The index is at 633 nm, from ε∞ in a finite field, with that spectrum's dispersion.", "check_against_measurements": {"summary": "Against measurements on dense films and bulk glasses of oxides and oxynitrides, this method's mean error, and its root-mean-square error in a change, were: density 1% low and 5% (45 cases); Young's modulus 18% low and 21% (29 cases); index 1% high and 3% (34 cases); dielectric constant κ 3% low and 37% (76 cases); Tauc gap 13% low and 23% (31 cases, and 1 with no value). Over amorphous materials of all sorts, they were 1% high and 2% for 50 bond lengths, and 1% high and 13% for 53 coordination numbers. No formation energy or thermal conductivity was compared.", "properties": {"density": {"bar": "met", "least_change_taken_as_resolved": "12%"}, "Young's modulus": {"bar": "missed, with an error in a change of 21% (23% among films), against a bar of 11% and 64% for predicting no change", "least_change_taken_as_resolved": "26%"}, "refractive index": {"bar": "missed, with an error in a change of 4.1% among films, against a bar of 3.5% and 19% for predicting no change", "least_change_taken_as_resolved": "7%"}, "dielectric constant κ": {"bar": "missed, with an error in a change of 37% (45% among films), against a bar of 15% and 90% for predicting no change", "least_change_taken_as_resolved": "57%"}, "Tauc gap": {"bar": "missed, with an error in a change of 23%, against a bar of 9% and 39% for predicting no change", "least_change_taken_as_resolved": "26%"}, "mean bond length": {"bar": "missed, with an error in a change of 2.7% among films, against a bar of 2% and 22% for predicting no change", "least_change_taken_as_resolved": "4%"}, "mean coordination number": {"bar": "missed, with an error in a change of 13% (15% among films), against a bar of 10% and 69% for predicting no change", "least_change_taken_as_resolved": "17%"}}}, "atoms_in_the_cell": {"Hf": 30, "N": 18, "O": 43, "Sc": 4, "Si": 2}, "density_g_per_cm3": 8.947, "youngs_modulus_gpa": 146.597, "mean_coordination": 5.861, "mean_bond_length_angstrom": 2.101, "formation_energy_ev_per_atom": -3.081, "static_dielectric_constant": 19.783, "refractive_index": 2.298, "tauc_gap_ev": 3.681, "bulk_modulus_gpa": 147.495, "shear_modulus_gpa": 54.932, "electronic_dielectric_constant": 5.028, "hse06_gap_between_levels_at_gamma_ev": 3.6, "failures": [], "structure_from_the_learned_potential": {"cubic_cell_side_angstrom": 10.638, "positions_angstrom": {"Hf": [[1.461, 7.653, 1.373], [4.538, 7.236, 10.371], [1.382, 4.996, 9.278], [1.794, 7.827, 8.366], [3.275, 4.142, 1.43], [7.073, 0.383, 5.397], [6.766, 3.944, 0.356], [4.423, 4.372, 8.562], [8.436, 5.875, 3.364], [2.828, 8.022, 4.914], [2.831, 3.9, 5.463], [2.269, 0.373, 2.367], [0.67, 0.013, 5.294], [7.385, 6.406, 8.706], [7.971, 1.035, 2.331], [1.454, 2.023, 7.894], [9.615, 6.038, 0.361], [5.494, 9.36, 7.625], [0.197, 2.894, 2.017], [6.149, 9.083, 2.911], [9.589, 3.035, 9.711], [4.91, 5.839, 3.898], [9.614, 2.724, 4.902], [7.21, 9.27, 10.539], [10.369, 0.141, 0.229], [5.008, 0.961, 0.499], [6.38, 1.632, 8.407], [0.846, 5.676, 3.774], [3.857, 0.335, 5.466], [5.303, 2.387, 3.536]], "N": [[0.081, 4.219, 0.298], [5.435, 0.321, 4.017], [3.17, 5.862, 5.004], [2.862, 3.618, 7.465], [1.814, 4.174, 2.714], [5.828, 10.584, 9.456], [9.312, 1.836, 1.001], [2.436, 10.046, 4.189], [0.704, 6.847, 10.132], [3.427, 10.174, 0.821], [10.202, 6.75, 2.176], [0.162, 1.397, 3.656], [7.617, 2.115, 4.313], [6.453, 10.527, 1.434], [10.442, 1.194, 9.017], [5.497, 0.606, 6.773], [0.15, 3.758, 8.229], [1.809, 7.371, 3.295]], "O": [[8.749, 10.038, 9.356], [9.725, 4.145, 3.353], [5.715, 3.228, 7.469], [7.197, 9.075, 6.407], [1.043, 6.176, 7.586], [3.233, 6.483, 1.03], [4.754, 7.854, 3.762], [2.843, 0.999, 9.185], [8.863, 9.822, 1.26], [3.607, 8.903, 9.052], [0.769, 9.568, 1.747], [0.78, 4.203, 5.367], [1.603, 8.45, 6.487], [6.457, 2.418, 1.749], [7.616, 2.53, 9.747], [8.096, 1.048, 7.343], [9.982, 9.847, 7.019], [5.168, 2.793, 9.984], [7.728, 7.729, 3.017], [6.819, 5.747, 4.578], [10.595, 1.69, 6.341], [9.763, 6.4, 4.934], [8.256, 7.427, 10.326], [2.194, 0.648, 6.6], [7.901, 10.064, 3.73], [8.627, 3.991, 6.211], [5.068, 3.927, 4.89], [5.618, 5.479, 10.163], [3.818, 2.083, 1.946], [8.282, 4.849, 9.653], [3.425, 2.138, 4.548], [6.136, 7.987, 9.049], [3.315, 6.335, 8.827], [2.95, 4.044, 10.133], [4.197, 8.993, 6.196], [1.252, 1.44, 0.97], [5.937, 5.658, 7.5], [7.889, 5.087, 1.581], [5.788, 8.084, 1.056], [8.827, 6.74, 7.432], [5.031, 4.573, 2.304], [1.297, 9.508, 9.72], [10.186, 9.112, 4.636]], "Sc": [[6.689, 4.351, 6.114], [9.54, 8.764, 2.844], [9.077, 8.239, 6.087], [10.165, 5.204, 6.769]], "Si": [[2.801, 10.184, 9.866], [9.356, 0.258, 8.087]]}}, "structure_relaxed_by_dft": {"cubic_cell_side_angstrom": 10.662, "positions_angstrom": {"Hf": [[1.437, 7.743, 1.33], [4.585, 7.331, 10.346], [1.34, 5.024, 9.341], [1.814, 7.834, 8.369], [3.129, 3.519, 1.381], [7.105, 0.345, 5.426], [6.671, 3.971, 0.431], [4.391, 4.441, 8.593], [8.44, 5.877, 3.397], [2.862, 8.044, 4.866], [2.812, 3.91, 5.464], [2.392, 0.334, 2.324], [0.645, 0.048, 5.261], [7.368, 6.37, 8.757], [8.1, 1.012, 2.362], [1.412, 2.044, 7.882], [9.604, 6.041, 0.388], [5.515, 9.378, 7.626], [0.183, 2.953, 2.089], [6.202, 9.067, 2.941], [9.56, 3.008, 9.783], [4.777, 5.761, 3.664], [9.577, 2.762, 4.964], [7.278, 9.24, 10.557], [10.346, 0.001, 0.13], [5.17, 0.893, 0.516], [6.378, 1.667, 8.435], [0.866, 5.731, 3.803], [3.865, 0.341, 5.492], [5.443, 2.354, 3.607]], "N": [[0.028, 4.215, 0.325], [5.486, 0.255, 4.073], [3.074, 5.872, 4.877], [2.837, 3.681, 7.493], [1.855, 4.252, 2.699], [5.908, 10.59, 9.479], [9.522, 1.699, 0.984], [2.44, 10.114, 4.182], [0.649, 6.866, 10.165], [3.507, 10.218, 0.737], [10.164, 6.736, 2.207], [10.658, 1.414, 3.681], [7.583, 2.125, 4.353], [6.596, 10.505, 1.465], [10.483, 1.182, 9.036], [5.52, 0.616, 6.81], [0.099, 3.761, 8.286], [1.647, 7.541, 3.307]], "O": [[8.835, 10.018, 9.363], [9.743, 4.172, 3.405], [5.732, 3.306, 7.53], [7.248, 9.108, 6.418], [0.993, 6.189, 7.643], [3.232, 6.98, 1.001], [4.744, 7.798, 3.689], [2.752, 1.019, 9.164], [8.939, 9.694, 1.221], [3.653, 8.979, 8.974], [0.834, 9.743, 1.675], [0.756, 4.184, 5.399], [1.668, 8.427, 6.482], [6.586, 2.385, 1.804], [7.572, 2.475, 9.902], [8.106, 1.06, 7.412], [10.033, 9.866, 7.04], [5.1, 2.772, 10.083], [7.78, 7.767, 3.119], [6.697, 5.731, 4.408], [10.535, 1.681, 6.375], [9.781, 6.416, 4.978], [8.26, 7.4, 10.322], [2.164, 0.714, 6.563], [7.982, 10.111, 3.742], [8.55, 4.077, 6.202], [5.004, 3.999, 4.841], [5.638, 5.541, 10.144], [4.053, 1.783, 2.115], [8.238, 4.803, 9.723], [3.504, 2.153, 4.61], [6.194, 8.029, 9.043], [3.318, 6.408, 8.828], [2.988, 4.238, 10.22], [4.235, 9.018, 6.165], [1.706, 1.903, 1.197], [5.883, 5.746, 7.486], [7.841, 5.08, 1.633], [5.879, 8.092, 1.054], [8.804, 6.728, 7.468], [4.9, 4.398, 2.102], [1.352, 9.488, 9.755], [10.205, 9.144, 4.686]], "Sc": [[6.603, 4.478, 6.088], [9.604, 8.738, 2.892], [9.129, 8.235, 6.141], [10.16, 5.207, 6.812]], "Si": [[2.85, 10.217, 9.829], [9.402, 0.271, 8.085]]}}, "run_times": ["melt and quench on the learned potential PET-MAD-S 1.6 (with VASP's single points, to correct its pressure), 6 runs (97 to 105 atoms): 5,692 to 9,178 s each on 4 vCPUs (AMD EPYC, Intel Xeon).", "r²SCAN+rVV10 relaxation in VASP, 6 runs (97 to 105 atoms): 462 to 2,259 s each on 16 vCPUs (AMD EPYC, Intel Xeon).", "r²SCAN response to a field in VASP, 4 runs (97 to 105 atoms): 1,316 to 2,577 s each on 16 vCPUs (AMD EPYC, Intel Xeon).", "r²SCAN+rVV10 force constants in VASP, 4 runs (97 to 105 atoms): 787 to 1,097 s each on 16 vCPUs (AMD EPYC, Intel Xeon).", "r²SCAN+rVV10 elastic constants in VASP, 6 runs (97 to 105 atoms): 1,179 to 1,694 s each on 16 vCPUs (AMD EPYC, Intel Xeon).", "HSE06 levels in VASP, 4 runs (97 to 105 atoms): 248 to 412 s each on 16 vCPUs (AMD EPYC).", "r²SCAN optical spectrum in VASP, 4 runs (97 to 105 atoms): 729 to 861 s each on 16 vCPUs (AMD EPYC, Intel Xeon)."]}